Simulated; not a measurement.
{"formula": "Eu", "space_group": "Im-3m", "property": "relaxed structure and ground state", "method": {"name": "rVV10", "program": "VASP 6.6.1", "in_general": "The crystal is relaxed with density functional theory in VASP, a plane-wave PAW code, using rVV10, a nonlocal van der Waals functional, with spin. DFT starts from a learned potential's guess (PET-MAD or PET-OMat) where that lies near the starting structure, and from the starting structure too where the guess goes far. A few collinear magnetic orders are tried wherever a moment survives, and the relaxation keeps the starting symmetry unless such an order lowers it. All this is at 0 K, for perfectly ordered crystals, without zero-point energy, spin–orbit coupling or a Hubbard U. VASP gives the energies, forces and stresses, and our own optimiser moves the atoms and the cell, with the stress corrected for the finite cutoff."}, "notes": ["Eu's 4f electrons are in the valence. Functionals often place such levels poorly, and we haven't tested rVV10 on them."], "structure": {"cell": {"a": 4.273}, "sites": [["Eu", "2a", 0, 0, 0]], "relaxed_in": "rVV10", "starting_structure": "a measured one from the Crystallography Open Database", "before_relaxation": {"space_group": "Im-3m", "cell": {"a": 4.551}, "sites": [["Eu", "2a", 0, 0, 0]]}}, "values": {"volume_Å3_per_atom": 39.0, "density_g_per_cm3": 6.47, "formation_energy_eV_per_atom": 0.0, "band_gap_eV": 0.0, "magnetic_order": "antiferromagnetic", "net_spin_moment_μB_per_formula_unit": 0.0, "largest_atomic_spin_moment_μB": 6.97}, "measured": ["Measured at 5 K: a = 4.551 Å (Wyckoff, Crystal Structures, volume 1, 1963; COD 9008534). The relaxed volume is 17.2% smaller."], "notes_on_the_results": {"notes": ["Relaxed Eu: space group Im-3m, 1 atom in the primitive cell, 39.00 Å³ per atom, 6.47 g/cm³", "Neighbours: Eu has 14 Eu (8 at 3.70 and 6 at 4.27 Å).", "Formation energy: 0.000 eV per atom, from bcc Eu (space group Im-3m, antiferromagnetic in rVV10).", "Magnetism: antiferromagnetic, with no net moment. Spins are opposed in 1/4 of the Eu–Eu pairs at 3.70 Å and in 1/3 at 4.27 Å. The spins form (110) layers 3.0 Å apart, two up and two down. The moments within atomic spheres, whose radii are about 0.4 of each atom's shortest bond and so grow with it, are Eu ±6.97 μB.", "This is the lowest state found from six collinear starts. On the structure relaxed from parallel spins, rougher runs with fewer k-points give the states these energies in meV per Eu, by the share of Eu–Eu pairs that are opposed: this order (1/4 at 3.71 Å and 1/3 at 4.28 Å), −12.2; parallel, 0; half at 3.71 Å and 2/3 at 4.28 Å, +6.8; half at 3.71 Å and all at 4.28 Å, +17.5; all at 3.71 Å and none at 4.28 Å, +41. With each relaxed and with the full k-points, this state lies 12.4 meV per Eu below parallel spins. The list leaves out further states, from +19.2 up.", "This order strains the crystal by up to 0.9% and shifts atoms by up to 0.01 Å, which is averaged out in the structure above.", "Band gap (rVV10): none, so it is a metal. The density of states at the Fermi level, averaged over about 0.1 eV, is 1.32 per eV per atom."]}, "run_times": {"this_calculation": ["The learned potential PET-OMat, first guess at the structure, which DFT may not use (1 atom): 11 s on 4 vCPUs (AMD EPYC).", "VASP, rVV10 single point, 10 runs (spin-polarised, light settings): from 12 s (1 atom, 5×5×5 k-mesh) to 3.2 min (4 atoms, 432 k-points) on 16 vCPUs, summing to 12 min.", "The learned potential PET-OMat, finite-difference Hessian to precondition DFT's relaxation, 6 runs: from 8 s (1 atom) to 9 s (2 atoms) on 4 vCPUs (AMD EPYC), summing to 53 s.", "VASP, rVV10 relaxation, 7 runs (spin-polarised): from 94 s (1 atom, 14×14×14 k-mesh, 3 steps) to 40 min (4 atoms, 1,024 k-points, 6 steps) on 16 vCPUs, summing to 73 min.", "VASP, rVV10 single point with band energies (4 atoms, 1,024 k-points, bands at 146 k-points, spin-polarised): 9.2 min on 16 vCPUs (Intel Xeon).", "Together these used 25 vCPU-hours."]}}